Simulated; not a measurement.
{"formula": "V2P", "space_group": "P-62m", "property": "Bader charges", "method": {"name": "r²SCAN, with Bader's analysis of the density", "program": "our DFT code", "known_error": "In our tests on over 100 crystals, our DFT code's and VASP's mean charges of an element differed by 0.01 e in the median, and by about 0.3 e at most, in perchlorates, where our DFT code's match a calculation with all the electrons."}, "notes": ["Sites are numbered by element in the order of the structure's list, and are given only where an element's atoms differ by 0.05 e or more.", "A Bader charge is not an oxidation state: in a salt it's usually smaller, and in an alloy it also counts how the atoms share the space.", "Our own script averages the atoms' charges, and gives any maximum of the density on a bond between two like atoms of a non-metal or metalloid to those atoms.", "Electrons between the atoms, as in an electride, count as an atom's unless the density has a maximum there."], "caution": "The crystal's structure or ground state is in some doubt; see the notes after the results.", "structure": {"cell": {"a": 6.382, "c": 3.18}, "sites": [["V", "3f", 0.4037, 0, 0], ["V", "3g", 0.7411, 0, 0.5], ["P", "1a", 0, 0, 0], ["P", "2d", "1/3", "2/3", 0.5]], "relaxed_in": "r²SCAN", "starting_structure": "a calculated one from the Alexandria database"}, "values": {"mean_charges_e": {"V": 0.86, "P": -1.72}, "charges_of_unlike_sites_e": {"V1": 0.92, "V2": 0.8, "P1": -1.85, "P2": -1.66}, "mean_basin_volumes_Å3": {"V": 10.2, "P": 17.0}}, "ground_state": {"method": "r²SCAN", "program": "our DFT code", "energy_above_hull_meV_per_atom": 25, "magnetic_order": "none"}, "notes_on_the_results": {"notes": ["The remaining notes are on the crystal's structure and ground state.", "The crystal lies 25 meV per atom above another structure of this formula, one from the Materials Project in space group Pnma."]}, "run_times": {"this_property": ["Our DFT code, r²SCAN single point with Bader charges (9 atoms, 1,024 k-points): 80 s on 4 vCPUs (Intel Xeon)."]}}